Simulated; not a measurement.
{"formula": "Re", "space_group": "P6_3/mmc", "property": "relaxed structure and ground state", "method": {"name": "rev-vdW-DF2", "program": "VASP 6.6.1", "in_general": "The crystal is relaxed with density functional theory in VASP, a plane-wave PAW code, using rev-vdW-DF2, a nonlocal van der Waals functional, with spin. DFT starts from a learned potential's guess (PET-MAD or PET-OMat) where that lies near the starting structure, and from the starting structure too where the guess goes far. A few collinear magnetic orders are tried wherever a moment survives, and the relaxation keeps the starting symmetry unless such an order lowers it. All this is at 0 K, for perfectly ordered crystals, without zero-point energy, spin–orbit coupling or a Hubbard U. VASP gives the energies, forces and stresses, and our own optimiser moves the atoms and the cell, with the stress corrected for the finite cutoff."}, "values": {"volume_Å3_per_atom": 14.78, "density_g_per_cm3": 20.92, "formation_energy_eV_per_atom": 0.0, "band_gap_eV": 0.0, "magnetic_order": "none"}, "structure": {"cell": {"a": 2.766, "c": 4.462}, "sites": [["Re", "2c", "1/3", "2/3", 0.25]], "relaxed_in": "rev-vdW-DF2", "starting_structure": "a measured one from the Crystallography Open Database", "before_relaxation": {"space_group": "P6_3/mmc", "cell": {"a": 2.761, "c": 4.458}, "sites": [["Re", "2c", "1/3", "2/3", 0.25]]}}, "measured": ["Measured at an unlisted temperature: a = 2.761 Å and c = 4.458 Å (Wyckoff, Crystal Structures, volume 1, 1963; COD 9008512). The relaxed volume is 0.5% larger."], "notes_on_the_results": {"notes": ["Relaxed Re: space group P6_3/mmc, 2 atoms in the primitive cell, 14.78 Å³ per atom, 20.92 g/cm³", "Neighbours: Re has 12 Re (6 at 2.74 and 6 at 2.77 Å) [anticuboctahedron].", "Formation energy: 0.000 eV per atom, from hcp Re (space group P6_3/mmc).", "Magnetism: no moments. No lower state came from starting with parallel spins.", "Band gap (rev-vdW-DF2): none, so it is a metal. The density of states at the Fermi level, averaged over about 0.1 eV, is 0.81 per eV per atom."]}, "run_times": {"this_calculation": ["VASP, rev-vdW-DF2 single point, 3 runs (2 atoms, light settings): from 13 s (1,764 k-points) to 25 s (1,764 k-points, spin-polarised) on 16 vCPUs (AMD EPYC), summing to 53 s.", "The learned potential PET-OMat, finite-difference Hessian to precondition DFT's relaxation, 2 runs (2 atoms): 8 to 10 s each on 4 vCPUs (AMD EPYC).", "VASP, rev-vdW-DF2 relaxation, 2 runs (2 atoms, 3 steps): 49 s (2,025 k-points) and 67 s (4,332 k-points) on 16 vCPUs.", "VASP, rev-vdW-DF2 single point with band energies (2 atoms, 1,764 k-points, bands at 300 k-points): 29 s on 16 vCPUs (Intel Xeon).", "Together these used 54 vCPU-minutes."]}}